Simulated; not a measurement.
{"formula": "Hf2InC", "space_group": "P6_3/mmc", "property": "dilute substitutional solute", "of": {"solute": "Al"}, "method": {"name": "r²SCAN supercell, relaxed in a fixed cell and corrected for its strain", "program": "dft", "known_error": "In pure non-magnetic metals, plain r²SCAN missed 22 measured heats of solution by 0.13 eV on average and up to 0.5, 32 changes of volume by 0.6 Å³ and up to 3.8, with transition metals' the worst, and 18 bindings with a vacancy by 0.07 eV and up to 0.2, and all three heats at saturation were 0.3 to 0.7 eV too high; no compound was checked."}, "notes": ["One atom of Al took the place of one of In or Hf or C in a supercell of 72 atoms that repeats every 9.9 Å, and the atoms were relaxed in the fixed cell. Each of three unlike sites was calculated.", "The values leave out spin–orbit coupling."], "structure": {"cell": {"a": 3.314, "c": 14.784}, "sites": [["Hf", "4f", "1/3", "2/3", 0.5824], ["In", "2c", "1/3", "2/3", 0.25], ["C", "2a", 0, 0, 0]], "relaxed_in": "r²SCAN", "starting_structure": "a calculated one from the Materials Project"}, "values": {"replaces": "In", "heat_of_solution_from_its_element_eV": -0.67, "chemical_potential_of_the_replaced_atom_for_that_heat_from_its_element_eV": -0.94, "heat_of_solution_at_saturation_eV": 0.27, "change_of_volume_Å3_per_solute_atom": -2.0}, "ground_state": {"method": "r²SCAN", "program": "dft", "energy_above_hull_meV_per_atom": 0, "magnetic_order": "none"}, "notes_on_the_results": {"notes": ["Its heat of solution on In is −0.67 eV, counted from fcc Al (space group Fm-3m), so dissolving it gives off heat. That is for the growth of the host that favours the solute most, with a chemical potential, counted from the element at 0 K, of −0.94 eV for In, in equilibrium with elemental Hf and solid Hf₅In₂C₃ (structure by analogy). The heat would be 1.56 eV on Hf and 3.08 eV on C, in the growth that favours each. So those differences needn't be site preferences. The Al prefers the site of In to that of Hf by 3.17 eV where the host is grown poorest in In, the site of In to that of Hf by 1.29 eV where it is poorest in Hf, and the site of In to that of Hf by 2.65 eV where it is poorest in C. At saturation the heat on In is 0.27 eV, with chemical potentials, counted from the elements at 0 K, of −0.67 eV for Al and −0.67 eV for In, in equilibrium with solid Hf₅In₂C₃ (structure by analogy), solid Hf₆Al₇ from Alexandria and solid Hf₄Al₃ from the Materials Project. That heat depends on how stable solid Hf₅In₂C₃ and solid Hf₆Al₇ really are, for which only a predicted structure was used. The higher the heat at saturation, the less dissolves.", "With the Al on In, relaxing moves the nearest atoms: 6 Hf by 0.02 Å inwards; 6 In by 0.04 Å inwards. The Al stays on the site, and as nearest neighbours has 6 Hf at 3.11 Å and 6 In at 3.28 Å. By the cell's stress and the host's bulk modulus, each atom of Al would shrink the crystal by 2.0 Å³, or 12% of a mean atom's volume. This state has no moments, and no run started with one on the solute.", "On Hf the Al would change the volume by −2.7 Å³, and has 3 C at 2.15 Å. On C it would change the volume by +19.4 Å³, and has 6 Hf at 2.49 Å.", "No site between the atoms was calculated. Each cell was relaxed again after the Al had been pushed 0.3 Å off its place, so that no symmetry could hold it. That gained no more than 0.02 eV. A lower form may still have been missed. Zero-point motion and the entropy of vibrations are left out."]}, "run_times": {"this_property": ["Choice of a supercell: 3 s on 16 vCPUs (AMD EPYC).", "r²SCAN single point, 3 runs (8 atoms, 1,296 k-points): 21 to 22 s each on 4 vCPUs, summing to 65 s.", "r²SCAN single point, 3 runs (72 atoms, 144 k-points): 2.1 to 3.2 min each on 16 vCPUs (AMD EPYC), summing to 8.5 min.", "r²SCAN relaxation in a fixed cell, 9 runs (72 atoms, 18 k-points): from 40 s (4 steps) to 3.5 min (5 steps) on 16 vCPUs (AMD EPYC), summing to 15 min.", "Together these used 6.4 vCPU-hours.", "Its runs, timed or not, include those on the perfect crystal, but not any shared ones behind its elements' energies and its competing phases."]}}